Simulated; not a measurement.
{"formula": "Zr2Ir", "space_group": "Pnma", "property": "relaxed structure and formation energy", "method": {"name": "r²SCAN", "program": "dft", "known_error": "On alloys and other crystals with few anions or none in our tests, it missed measured formation enthalpies by 0.05 eV per atom and volumes by 1.5% on average. Its competing phases and elements may have used any of our builds. Put on one zero, their energies agreed within 0.13 meV per atom in nine of ten, but about one magnetic run in fifty ended in another state."}, "notes": ["A learned potential took the relaxation's first steps, and DFT finished it. No distortion of lower symmetry was looked for, except any that an order of spins or orbitals brings, so the crystal may be unstable against one.", "The values with spin–orbit coupling rest on a further run, with no atom moved. All the others leave it out.", "The hull is built from a list of measured and predicted phases of these elements, in the same method. Most of those were relaxed by a learned potential and then loosely by DFT, which in a few left the potential's cell as it was.", "In our tests the cohesive energies of 22 transition metals missed by 0.4 eV per atom on average, and a compound carries its elements' errors in proportion.", "The states at the Fermi level are averaged over about 0.1 eV.", "A label such as Zr1 counts that element's sites, in the structure's order.", "The formation energy is relative to ω-Zr (lower in r²SCAN than its usual form) and fcc Ir."], "structure": {"cell": {"a": 6.657, "b": 4.504, "c": 8.216}, "sites": [["Zr", "4c", 0.007, 0.25, 0.1731], ["Zr", "4c", 0.1503, 0.25, 0.5858], ["Ir", "4c", 0.2446, 0.25, 0.9144]], "relaxed_in": "r²SCAN", "before_relaxation": {"source": "a calculated one from the Open Quantum Materials Database", "space_group": "Pnma", "cell": {"a": 6.648, "b": 4.521, "c": 8.249}, "sites": [["Zr", "4c", 0.0077, 0.25, 0.1751], ["Zr", "4c", 0.1523, 0.25, 0.5845], ["Ir", "4c", 0.2443, 0.25, 0.9127]]}}, "values": {"formation_energy_eV_per_atom": -0.765, "energy_above_hull_meV_per_atom": 0, "cohesive_energy_eV_per_atom": 6.93, "band_gap_eV": 0.0, "states_at_fermi_level_per_eV_per_atom": 0.77, "unenhanced_sommerfeld_coefficient_mJ_per_K2_per_mol_of_atoms": 1.82, "density_g_per_cm3": 10.1, "volume_Å3_per_atom": 20.53, "magnetic_order": "none", "formation_energy_with_spin_orbit_eV_per_atom": -0.769, "band_gap_with_spin_orbit_eV": 0.0, "states_at_fermi_level_with_spin_orbit_per_eV_per_atom": 0.72, "dimensions_of_bonding": 3, "is_polar": false, "nearest_neighbours_Å": {"Zr–Ir": 2.65}, "neighbours": {"Zr1": "5 Ir (1 at 2.65, 2 at 2.90 and 2 at 3.43 Å) and 10 Zr at 3.18 to 3.63 Å", "Zr2": "4 Ir (1 at 2.70, 2 at 2.75 and 1 at 2.77 Å) and 8 Zr at 3.18 to 3.52 Å", "Ir": "9 Zr (7 at 2.65 to 2.90 and 2 at 3.43 Å)"}, "lowest_mixture_of_other_formulas": [{"formula": "Zr5Ir3", "space_group": "P6_122", "share_of_atoms": 0.667, "formation_energy_eV_per_atom": -0.825, "structure_is_from": "the Materials Project"}, {"formula": "Zr3Ir", "space_group": "I-42m", "share_of_atoms": 0.333, "formation_energy_eV_per_atom": -0.573, "structure_is_from": "the Materials Project"}], "energy_above_that_mixture_meV_per_atom": -24}, "measured": ["Measured on Zr2Ir (I4/mcm): Sommerfeld coefficient 5.8 mJ/(K² mol of atoms) (by heat capacity, on a polycrystal).", "Measured on Zr2Ir (I4/mcm): band gap 0 eV (a metal, no gap)."], "notes_on_the_results": {"notes": ["Another structure of this formula, one from the Materials Project in space group I4/mcm, lies 33 meV per atom above the crystal.", "The relaxed crystal is itself among the listed phases, one from Alexandria.", "No lower state came from starting with parallel or opposed spins."]}, "run_times": {"relaxation_and_ground_state": ["The learned potential PET-MAD, first guess at the structure, which DFT may not use (12 atoms): 9 s on 4 vCPUs (Intel Xeon).", "r²SCAN single point, 9 runs (12 atoms): from 14 s (144 k-points, light settings) to 87 s (144 k-points, spin-polarised, light settings) on 4 vCPUs (Intel Xeon), summing to 6.7 min.", "r²SCAN single point, 3 runs (12 atoms): from 12 s (360 k-points) to 18 s (144 k-points, spin-polarised, light settings) on 16 vCPUs (Intel Xeon), summing to 42 s.", "r²SCAN relaxation (12 atoms, 144 k-points, 7 steps): 16 s on 16 vCPUs (Intel Xeon).", "r²SCAN single point with band energies (12 atoms, 200 k-points, bands at 176 k-points): 17 s on 16 vCPUs (Intel Xeon).", "r²SCAN single point with density of states (12 atoms, 108 k-points, 864-point k-mesh for the density of states): 12 s on 16 vCPUs (Intel Xeon).", "r²SCAN+SOC single point with density of states (12 atoms, 108 k-points, 864-point k-mesh for the density of states): 33 s on 16 vCPUs (AMD EPYC).", "Together these used 59 vCPU-minutes."]}}